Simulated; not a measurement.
{"formula": "Y2AgAu3", "space_group": "P-3m1", "property": "plasma frequency and Fermi velocity", "method": {"name": "r²SCAN", "program": "The DFT code and BoltzTraP2 26.3.1", "known_error": "In our tests on 28 metals, its plasma frequencies missed the measured ones by 13% in the median and were mostly too high, most of all in the magnets Fe and FeSn, at 1.7 and 2.6 times the measured."}, "notes": ["BoltzTraP2 interpolated the bands from 1791 irreducible k-points. The sums over the Fermi surface are at 300 K, without spin–orbit coupling. The plasma frequency is Drude's, unscreened. All electrons are taken to have one mean free path λ, which isn't calculated. Correlations that make electrons heavier are left out."], "values": {"plasma_frequency_eV": 4.08, "rms_fermi_velocity_1e5_m_per_s": 5.07, "resistivity_times_mean_free_path_1e-16_ohm_m2": 16.9, "lowest_plasma_frequency_eV": 3.94, "highest_plasma_frequency_eV": 4.15, "resistivity_times_mean_free_path_along_best_axis_1e-16_ohm_m2": 15.6, "resistivity_times_mean_free_path_along_worst_axis_1e-16_ohm_m2": 20.1}, "structure": {"cell": {"a": 4.968, "c": 11.934}, "sites": [["Y", "1a", 0, 0, 0], ["Y", "1b", 0, 0, 0.5], ["Y", "2d", "1/3", "2/3", 0.1907], ["Ag", "2d", "1/3", "2/3", 0.6763], ["Au", "2c", 0, 0, 0.2468], ["Au", "2d", "1/3", "2/3", 0.4363], ["Au", "2d", "1/3", "2/3", 0.932]], "relaxed_in": "r²SCAN", "starting_structure": "a calculated one from the Alexandria database"}, "ground_state": {"method": "r²SCAN", "program": "dft", "energy_above_hull_meV_per_atom": 58, "magnetic_order": "none"}, "notes_on_the_results": {"notes": ["The plasma frequency is 4.15 eV in the ab plane and 3.94 along c, with a root mean square of 4.08. On their own k-mesh, these sums have 0.53 states per eV and atom at the Fermi level.", "The resistivity times λ is 15.6 × 10⁻¹⁶ Ω m² in the ab plane and 20.1 along c, with a harmonic mean of 16.9.", "The remaining notes are on the crystal's structure and ground state.", "The crystal lies 58 meV per atom above another structure of this formula, one from OQMD in space group P4mm."]}, "run_times": {"this_property": ["r²SCAN single point with band energies, 11 runs (12 atoms, 243 k-points): from 5 s (bands at 50 k-points) to 29 s (bands at 597 k-points) on 16 vCPUs, summing to 2.8 min.", "BoltzTraP2, band interpolation and Boltzmann transport, 5 runs (12 atoms, 5 bands): from 4 s (50 irreducible k-points) to 22 s (1,791 irreducible k-points) on 4 vCPUs (AMD EPYC), summing to 42 s.", "Together these used 47 vCPU-minutes."]}}